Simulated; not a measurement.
{"formula": "Cs3TlU2Se6", "space_group": "C2/m", "property": "orbital make-up of the electronic states", "method": {"name": "r²SCAN+rVV10, with Löwdin's projections of the states", "program": "our DFT code", "known_error": "In our tests on 61 crystals, our DFT code and VASP agreed within 0.05 eV on a centre and 1 point on a share nine times in ten, but another choice of orbitals often changes a share by 10 to 60% of itself, and typically moves a centre by 0.1 eV, or by 0.3 for an early metal's d and 0.7 for a metal's p."}, "notes": ["Our DFT code projects the states on free atoms' orbitals, made orthogonal by Löwdin's method, and our own script averages over energy, so counts and shares are approximate.", "A shell's centre is the mean energy of the middle 80% of its filled states, over all its element's atoms, and its marks are the means around their 10% and 90% points. Its count includes its share of the bonds, so a formally empty shell has one too.", "Energies are from the valence-band top, and states are counted down to −12 eV, or −17 for Cs 5p, Tl 6s, Tl 6p, U 6d and Se 4p. A shell may have gaps between its marks, so its centre is a mean and needn't be a level. Weight in a distant band can pull a mark far out, and the centre too.", "In reality the 5f states of U are much changed by spin–orbit coupling and by correlation, which are left out, so their figures are only a rough guide.", "The shares of the highest filled and the lowest empty state are means over any states that are degenerate with them. Those within 0.3 eV can differ, since a flatter band nearby can outweigh that state.", "The rest of the states lies in shells that aren't named, such as most elements' outer s, or in no orbital, as between the atoms. Most metals' empty p shells aren't projected on, so their neighbours' counts and shares take in part of that weight.", "The empty d shell of Cs isn't projected on, so the other atoms' shares take in part of that weight.", "The d shell of U is wide enough to take in part of the neighbours' states, so its weight in the filled states can be too high.", "These states are calculated without spin–orbit coupling, which would split Cs 5p, Se 4p and Tl 6p.", "The remaining notes are on the crystal's structure and ground state.", "A partly filled 5f shell has several states in r²SCAN, and a calculation can end in one that is up to 0.1 eV per atom above the lowest, with another gap and another ranking of the magnetic orders.", "The ground state's moments on uranium are the spins alone, without the orbital moments that spin–orbit coupling brings. The real moments on uranium, and their order, may be quite different, or they may vanish.", "r²SCAN puts the filled 5f levels of uranium too high and the empty ones too low, so the real gap may be much wider than r²SCAN's.", "With spin–orbit coupling a gap in r²SCAN+rVV10 is usually too narrow, so it needn't be nearer the real one than the gap without.", "r²SCAN+rVV10 can choose the wrong magnetic order, or give one to a crystal that really has none."], "caution": "The crystal's structure or ground state is in some doubt; see the notes after the results.", "structure": {"cell": {"a": 20.536, "b": 4.353, "c": 9.756, "beta": 107.51}, "sites": [["Cs", "2a", 0, 0, 0], ["Cs", "4i", 0.3503, 0, 0.6637], ["Tl", "2c", 0, 0, 0.5], ["U", "4i", 0.3287, 0, 0.1658], ["Se", "4i", 0.1731, 0, 0.6442], ["Se", "4i", 0.1814, 0, 0.0476], ["Se", "4i", 0.4656, 0, 0.2455]], "relaxed_in": "r²SCAN+rVV10", "starting_structure": "a calculated one from the Alexandria database"}, "values": {"filled_shells": {"Cs 5p": {"electrons_per_atom": 6.0, "centre_eV": -9.13, "lower_mark_eV": -9.5, "upper_mark_eV": -8.7}, "Tl 6s": {"electrons_per_atom": 1.9, "centre_eV": -4.53, "lower_mark_eV": -5.5, "upper_mark_eV": -0.8}, "Tl 6p": {"electrons_per_atom": 1.0, "centre_eV": null, "lower_mark_eV": null, "upper_mark_eV": -1.6}, "U 6d": {"electrons_per_atom": 2.3, "centre_eV": null, "lower_mark_eV": null, "upper_mark_eV": -1.6}, "U 5f": {"electrons_per_atom": 2.9, "centre_eV": -0.83, "lower_mark_eV": -2.2, "upper_mark_eV": -0.2}, "Se 4p": {"electrons_per_atom": 4.7, "centre_eV": -2.35, "lower_mark_eV": -3.7, "upper_mark_eV": -1.3}}, "shares_within_0.3_eV_of_the_valence_band_top_percent": {"U 5f": 86, "Se 4p": 10, "U 6d": 3, "the rest": 1}, "shares_within_0.3_eV_of_the_conduction_band_bottom_percent": {"U 5f": 84, "Se 4p": 7, "U 6d": 6, "the rest": 3}, "shares_of_the_highest_filled_state_percent": {"U 5f": 83, "Se 4p": 16, "U 6d": 1, "the rest": 1}, "shares_of_the_lowest_empty_state_percent": {"U 5f": 81, "Se 4p": 8, "U 6d": 7, "the rest": 4}}, "ground_state": {"method": "r²SCAN+rVV10", "program": "our DFT code", "energy_above_hull_meV_per_atom": 0, "magnetic_order": "antiferromagnetic"}, "notes_on_the_results": {"notes": ["Part of Tl 6p lies far down, among the s bands, which pull its lower mark down to −12.2 eV, and can pull its centre too, which comes out at −3.89 eV, so neither is given as a value.", "Part of U 6d lies far down, among the s bands, which pull its lower mark down to −12.6 eV, and can pull its centre too, which comes out at −4.06 eV, so neither is given as a value.", "The highest energy at which Cs 5p holds most of the states is −8.56 eV, and the next band begins 2.95 eV above that.", "The remaining notes are on the crystal's structure and ground state.", "The ground state's band edges weren't searched for again with spin–orbit coupling, so its gap with that may be too wide."]}, "run_times": {"this_property": ["Our DFT code, r²SCAN+rVV10 single point with density of states (24 atoms, 63 k-points, 234-point k-mesh for the density of states, spin-polarised): 10 min on 16 vCPUs (AMD EPYC)."]}}